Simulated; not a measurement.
{"formula": "TlIn3S5", "space_group": "C2/m", "property": "electronic permittivity and Born charges", "method": {"name": "HSE06 perturbation theory, with the ions held, on the structure from r²SCAN", "program": "dft", "known_error": "In our tests of HSE06 on 19 crystals without moments, the electronic permittivity was typically 2% from the measured one, and at worst 35% too low."}, "notes": ["The indices and the reflectance, at normal incidence, hold well below the gap and above the vibrations, and the polarisability is by Clausius and Mossotti's relation. A single permittivity is a mean over directions, and the single index and the reflectance follow from the mean electronic permittivity. The principal indices are listed lowest first, and the birefringence is their spread.", "Tensors have x along a and y in the plane of a and b, and a Born tensor is that of the atom at its site's listed position, with a row for each direction of the field. An element's sites are numbered in the structure's order.", "The structure's stability wasn't tested in HSE06.", "The values leave out spin–orbit coupling.", "The remaining notes are on the crystal's structure and ground state.", "The gap in r²SCAN is typically 20 to 30% too narrow, by our tests."], "caution": "Some of these results are doubtful; see the notes after them.", "structure": {"cell": {"a": 20.585, "b": 3.86, "c": 12.926, "beta": 121.52}, "sites": [["Tl", "4i", 0.2372, 0, 0.2987], ["In", "2a", 0, 0, 0], ["In", "2c", 0, 0, 0.5], ["In", "4i", 0.3374, 0, 0.0986], ["In", "4i", 0.4537, 0, 0.6947], ["S", "4i", 0.0725, 0, 0.8894], ["S", "4i", 0.113, 0, 0.4498], ["S", "4i", 0.239, 0, 0.8709], ["S", "4i", 0.4128, 0, 0.8442], ["S", "4i", 0.4357, 0, 0.3435]], "relaxed_in": "r²SCAN", "starting_structure": "a measured one from the Crystallography Open Database"}, "values": {"electronic_permittivity": 6.7, "refractive_index": 2.59, "principal_refractive_indices": [2.533, 2.597, 2.634], "birefringence": 0.101, "reflectance_below_the_gap": 0.196, "electronic_polarisability_Å3_per_formula_unit": 34.2, "electronic_permittivity_tensor": [[6.63, 0, -0.16], [0, 6.94, 0], [-0.16, 0, 6.54]], "born_charges_e": [{"site": "Tl", "mean": 2.07, "tensor": [[2.35, 0, 0.21], [0, 2.01, 0], [0.14, 0, 1.84]]}, {"site": "In1", "mean": 3.8, "tensor": [[3.39, 0, -0.92], [0, 4.13, 0], [-0.51, 0, 3.87]]}, {"site": "In2", "mean": 3.57, "tensor": [[2.89, 0, -0.83], [0, 4.08, 0], [-0.94, 0, 3.73]]}, {"site": "In3", "mean": 3.8, "tensor": [[3.62, 0, 0.73], [0, 4.2, 0], [0.7, 0, 3.59]]}, {"site": "In4", "mean": 3.17, "tensor": [[2.63, 0, -0.44], [0, 3.7, 0], [-0.58, 0, 3.18]]}, {"site": "S1", "mean": -2.67, "tensor": [[-3.0, 0, 0.08], [0, -3.0, 0], [0.18, 0, -2.01]]}, {"site": "S2", "mean": -2.41, "tensor": [[-2.06, 0, 0.11], [0, -2.76, 0], [0.31, 0, -2.4]]}, {"site": "S3", "mean": -2.65, "tensor": [[-2.55, 0, 0.28], [0, -3.05, 0], [0.05, 0, -2.37]]}, {"site": "S4", "mean": -2.58, "tensor": [[-2.4, 0, -0.24], [0, -2.85, 0], [-0.01, 0, -2.49]]}, {"site": "S5", "mean": -2.41, "tensor": [[-1.73, 0, 0.15], [0, -2.35, 0], [-0.07, 0, -3.15]]}]}, "ground_state": {"method": "r²SCAN", "program": "dft", "energy_above_hull_meV_per_atom": 0, "magnetic_order": "none"}, "notes_on_the_results": {"notes": ["Those differ slightly, which adds to the error of any difference between the runs, and can by itself fail a check.", "The field's first k-mesh was too coarse, so HSE06's response is from a finer one."]}, "run_times": {"this_property": ["HSE06 single point (18 atoms, 12 k-points): 19 s on 16 vCPUs (AMD EPYC).", "HSE06 DFPT permittivity and Born charges with their ground state (18 atoms, 12 k-points): 11 min on 32 vCPUs (AMD EPYC).", "r²SCAN DFPT permittivity and Born charges with their ground state (18 atoms, 12 k-points): 74 s on 16 vCPUs (AMD EPYC).", "r²SCAN DFPT permittivity and Born charges with their ground state (18 atoms, 40 k-points, further k-points of its own for the field's response): 81 s on 4 vCPUs (AMD EPYC 9R45).", "HSE06 DFPT permittivity and Born charges with their ground state (18 atoms, 48 k-points, further k-points of its own for the field's response): 3.9 min on 32 vCPUs (AMD EPYC).", "Together these used 8.6 vCPU-hours."]}}